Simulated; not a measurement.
{"material": "amorphous SiO₂/largely crystalline HfO₂ with an oxide layer of Ho", "family": "dipole layers between amorphous silica and largely crystalline hafnia", "design": {"dopant": "Ho", "codopant": null, "share": 50}, "added_cations_1e14_per_cm2": {"Ho": 7.26}, "method": "Learned potentials made this structure. NEP89 quenched the two films, and PET-MAD relaxed them, and then, with every mass set to 25 u, melted the middle of the stack at 5000 K, held it at 3200 K for 4.5 ps, cooled it to 1400 K in 9 ps and then to 100 K, and relaxed it. r²SCAN in our DFT code at 500 eV (PAW, Γ point, dipole correction) then relaxed it for up to 12 steps, towards 0.12 eV/Å. Atoms tagged 0 stayed where the potentials put them, and those tagged 2 moved as one body. The undoped stacks' and crystalline oxides' values were calculated beforehand in our DFT code, with the same PAW files. A threshold shift is the vacuum step of a blank, which is the same stack with a layer of HfO₂, less this stack's. The learned potential is poor for open 4f shells, so it melted Y in place of Ho, and only the DFT relaxation tells the two apart. There Ho is trivalent, with its 4f electrons held in the core, so their levels are left out of the gap.", "check_against_measurements": "This method missed its check: for six elements, differences between mean shifts were 0.32 V off, where 0.25 was allowed and predicting no change gives 0.44. That supports a large change's direction, and not its size. The other quantities are unchecked. No measured shift was compared for Ho.", "limits": "There is no silicon channel, gate metal or fixed charge, and the layer was put at the interface by hand. The potentials have no explicit long-range electrostatics. PET-MAD's energies favour large dipoles more than r²SCAN's do, so it probably exaggerates differences between layers. The slab's free faces can set its gap. The melt's height is fixed by an assumed volume for each oxide, which the added thickness mostly repeats.", "note": "This is one small glass. Its step scatters from glass to glass by 0.6 to 1.2 V, depending on the layer, so only the mean of many is a prediction. A state's shares are as our DFT code divides it among the atoms, and another division would give other shares.", "caution": "Some of these results are doubtful; see the notes after them.", "zero_of_the_shifts": "The blank only adds HfO₂ to HfO₂, which should shift nothing, yet its vacuum step lies 0.26 ± 0.05 V from that of the stack with no layer, for an unknown cause. So the zero of these shifts is unsure by about that much, and those from the blank were mostly more negative than the measured ones.", "threshold_shift_of_all_cells_V": {"mean": -0.288, "standard_error": 0.065, "cells": 128, "mean_from_the_stack_with_no_layer": -0.023}, "r2SCAN": {"vacuum_step_hafnia_less_silica_eV": -0.54, "slab_gap_eV": 4.377, "highest_filled_state_shares": {"Si": 0.0, "O": 0.94, "Hf": 0.01, "Ho": 0.04}, "lowest_empty_state_shares": {"Si": 0.0, "O": 0.4, "Hf": 0.6, "Ho": 0.0}, "threshold_shift_V": -1.326, "largest_force_left_eV_per_angstrom": 0.593, "dopants": {"Ho": {"effective_coordination_number": 5.34, "oxygen_bond_angstrom": 2.221, "share_of_its_oxygens_on_Si": 0.38, "share_of_its_oxygens_on_Hf": 0.62}}, "Si_O_Si_bridges": 43, "oxygens_on_one_Si": 10, "O_O_bonds": 0}, "structure_from_the_learned_potentials": {"cell_angstrom": [10.5, 10.5, 29.0], "elements": "Si O O O O Si O Si O O O O O O O O Si O O O O Si Si O Si Si Si Si O O O O O O O O O Si O O O Si Si O O O Si O Si Si Si Si O O Si O O O O O O O Si Si O O Si Si O Si O O O O O O O Hf O O O O O O Hf Hf Hf Hf Hf Hf Hf O O Hf Hf Hf Hf Hf Hf Hf Hf Hf Hf O O O O O Hf O O O Hf O O Hf O O O O O O O O O O O O O Hf O O Hf O O O O O Hf O O O O O O O O O Ho O O Ho O Ho Ho O O Ho O O Ho O Ho Ho", "tags": "00000110011001011111111110001000100000011011111001110100100101001111111022111212111212111222212111111221221221112122111222122212221122221112211211111111111111111111", "positions_angstrom": [[9.438, 1.567, 7.246], [3.667, 6.087, 7.405], [10.252, 8.343, 5.625], [7.912, 2.169, 7.399], [0.241, 3.894, 8.527], [0.436, 9.16, 11.63], [5.943, 0.388, 19.15], [0.986, 3.529, 7.154], [6.335, 0.138, 7.16], [6.049, 6.428, 11.892], [6.945, 0.762, 11.519], [3.45, 8.221, 8.929], [4.907, 9.695, 5.268], [1.196, 2.131, 10.747], [9.073, 8.654, 8.125], [2.192, 4.266, 11.733], [2.034, 5.916, 11.402], [6.366, 3.364, 11.496], [1.41, 5.926, 9.883], [8.251, 2.408, 13.005], [1.962, 9.412, 12.0], [4.932, 7.143, 10.89], [7.492, 3.823, 12.676], [1.24, 6.636, 12.544], [0.027, 5.136, 9.521], [6.342, 1.71, 7.516], [2.511, 9.424, 8.338], [1.383, 8.343, 5.829], [10.169, 8.693, 13.013], [2.467, 2.821, 7.276], [5.47, 8.047, 7.209], [5.261, 2.635, 6.699], [6.748, 4.284, 14.031], [9.355, 0.16, 6.465], [1.267, 4.969, 6.48], [10.402, 2.577, 6.39], [9.43, 6.233, 8.865], [3.481, 10.419, 5.68], [10.253, 1.352, 8.64], [1.821, 10.409, 9.403], [5.382, 6.597, 9.417], [2.72, 5.62, 6.159], [5.042, 1.694, 15.1], [8.226, 5.182, 12.11], [6.037, 1.867, 9.162], [3.614, 6.287, 11.282], [0.77, 3.355, 11.742], [7.583, 8.795, 5.88], [6.082, 9.27, 6.345], [5.941, 1.85, 10.781], [7.446, 0.974, 13.071], [9.305, 7.738, 9.452], [2.229, 6.995, 5.395], [10.248, 0.043, 11.041], [9.071, 9.065, 6.536], [2.196, 9.582, 5.11], [4.072, 5.426, 13.941], [1.453, 8.596, 7.435], [3.56, 4.339, 5.492], [4.977, 8.703, 11.077], [3.37, 10.364, 7.321], [0.07, 8.178, 10.355], [4.518, 7.212, 8.218], [3.714, 2.834, 6.179], [8.103, 7.553, 10.584], [7.8, 7.588, 13.247], [8.83, 8.718, 13.931], [7.674, 6.69, 11.869], [0.392, 3.033, 13.232], [0.602, 0.877, 9.934], [4.471, 1.641, 11.409], [3.457, 1.497, 5.249], [0.304, 9.824, 21.863], [3.808, 2.05, 22.072], [8.978, 5.329, 15.666], [3.841, 3.574, 18.154], [4.112, 0.461, 15.528], [7.307, 0.578, 23.452], [5.462, 3.316, 20.233], [7.303, 9.824, 21.865], [0.682, 0.955, 18.711], [5.68, 5.823, 19.633], [8.744, 0.304, 19.31], [5.555, 6.985, 23.883], [7.478, 4.787, 19.696], [3.806, 0.577, 23.451], [7.449, 4.161, 16.192], [7.329, 9.41, 19.671], [4.021, 9.03, 15.81], [2.055, 8.416, 22.348], [9.056, 3.169, 22.368], [9.054, 4.543, 23.837], [2.057, 1.728, 23.887], [9.168, 6.99, 17.361], [5.556, 8.415, 22.348], [0.045, 9.772, 19.661], [2.027, 2.376, 18.323], [5.392, 2.21, 18.55], [5.719, 6.784, 17.72], [3.781, 4.922, 19.697], [3.999, 9.816, 19.658], [7.305, 5.835, 23.462], [3.805, 5.835, 23.462], [5.506, 8.584, 20.273], [9.055, 6.984, 23.883], [5.554, 9.789, 23.815], [5.685, 7.952, 16.06], [2.053, 4.543, 23.836], [5.556, 3.167, 22.368], [3.758, 6.105, 17.89], [9.214, 5.948, 19.393], [2.002, 2.667, 16.376], [0.305, 5.834, 23.461], [5.737, 2.381, 16.398], [3.803, 4.575, 21.883], [0.306, 0.578, 23.451], [3.988, 8.808, 17.942], [10.41, 8.556, 18.135], [7.378, 8.118, 18.165], [0.304, 4.576, 21.881], [5.555, 4.543, 23.836], [7.306, 4.577, 21.882], [2.075, 8.997, 20.002], [0.306, 2.053, 22.072], [9.058, 9.788, 23.816], [2.054, 6.984, 23.881], [8.82, 2.657, 16.252], [3.806, 7.298, 22.066], [0.304, 7.298, 22.064], [9.056, 8.414, 22.348], [9.068, 3.46, 20.25], [1.995, 6.004, 19.798], [2.057, 3.167, 22.368], [9.056, 1.727, 23.89], [7.305, 7.298, 22.065], [7.307, 2.053, 22.073], [0.349, 3.646, 18.214], [0.473, 6.309, 17.145], [0.345, 4.845, 19.8], [5.558, 1.727, 23.89], [2.056, 9.79, 23.816], [2.107, 3.437, 20.19], [9.048, 8.535, 20.357], [3.801, 9.823, 21.863], [8.214, 10.207, 13.713], [4.094, 2.768, 14.361], [2.257, 8.171, 15.865], [5.642, 5.347, 16.182], [5.697, 6.656, 14.297], [1.64, 5.087, 15.086], [7.501, 5.658, 17.706], [0.209, 3.547, 15.364], [6.101, 1.134, 13.973], [3.948, 10.019, 12.329], [0.863, 6.981, 14.712], [3.564, 1.116, 18.876], [7.205, 3.278, 18.301], [9.204, 2.151, 18.369], [10.218, 4.312, 10.906], [4.423, 8.587, 13.891], [3.497, 4.431, 15.92], [9.254, 8.135, 15.368], [4.253, 3.883, 12.557], [1.993, 7.541, 18.091]]}, "structure_after_r2SCAN": {"cell_angstrom": [10.5, 10.5, 29.0], "elements": "Si O O O O Si O Si O O O O O O O O Si O O O O Si Si O Si Si Si Si O O O O O O O O O Si O O O Si Si O O O Si O Si Si Si Si O O Si O O O O O O O Si Si O O Si Si O Si O O O O O O O Hf O O O O O O Hf Hf Hf Hf Hf Hf Hf O O Hf Hf Hf Hf Hf Hf Hf Hf Hf Hf O O O O O Hf O O O Hf O O Hf O O O O O O O O O O O O O Hf O O Hf O O O O O Hf O O O O O O O O O Ho O O Ho O Ho Ho O O Ho O O Ho O Ho Ho", "tags": "00000110011001011111111110001000100000011011111001110100100101001111111022111212111212111222212111111221221221112122111222122212221122221112211211111111111111111111", "positions_angstrom": [[9.438, 1.567, 7.246], [3.667, 6.087, 7.405], [10.252, 8.343, 5.625], [7.912, 2.169, 7.399], [0.241, 3.894, 8.527], [0.326, 9.219, 11.635], [5.767, 0.816, 18.74], [0.986, 3.529, 7.154], [6.335, 0.138, 7.16], [5.934, 6.583, 11.853], [6.961, 0.912, 11.465], [3.45, 8.221, 8.929], [4.907, 9.695, 5.268], [1.274, 2.141, 10.679], [9.073, 8.654, 8.125], [2.213, 4.366, 11.613], [1.953, 6.017, 11.362], [6.402, 3.506, 11.314], [1.359, 5.987, 9.832], [8.265, 2.613, 12.89], [1.846, 9.472, 11.984], [4.832, 7.356, 10.856], [7.496, 4.0, 12.502], [1.061, 6.625, 12.5], [0.008, 5.14, 9.513], [6.342, 1.71, 7.516], [2.511, 9.424, 8.338], [1.383, 8.343, 5.829], [10.025, 8.763, 13.0], [2.467, 2.821, 7.276], [5.47, 8.047, 7.209], [5.261, 2.635, 6.699], [6.665, 4.497, 13.8], [9.355, 0.16, 6.465], [1.267, 4.969, 6.48], [10.402, 2.577, 6.39], [9.43, 6.233, 8.865], [3.481, 10.419, 5.68], [10.253, 1.352, 8.64], [1.818, 10.402, 9.401], [5.356, 6.662, 9.454], [2.72, 5.62, 6.159], [4.741, 1.832, 14.687], [8.19, 5.382, 11.938], [6.012, 1.899, 9.118], [3.502, 6.502, 11.22], [0.854, 3.373, 11.664], [7.583, 8.795, 5.88], [6.082, 9.27, 6.345], [5.93, 1.957, 10.728], [7.437, 1.188, 13.014], [9.26, 7.742, 9.447], [2.229, 6.995, 5.395], [10.187, 0.108, 11.012], [9.071, 9.065, 6.536], [2.196, 9.582, 5.11], [3.971, 5.631, 13.739], [1.453, 8.596, 7.435], [3.56, 4.339, 5.492], [4.933, 8.913, 11.02], [3.37, 10.364, 7.321], [-0.014, 8.208, 10.381], [4.518, 7.212, 8.218], [3.714, 2.834, 6.179], [7.991, 7.677, 10.496], [7.647, 7.792, 13.183], [8.689, 8.895, 13.932], [7.561, 6.868, 11.815], [0.514, 3.021, 13.144], [0.607, 0.888, 9.925], [4.463, 1.797, 11.336], [3.457, 1.497, 5.249], [0.149, 10.293, 21.499], [3.654, 2.519, 21.707], [9.204, 5.387, 14.966], [3.696, 4.104, 17.854], [3.742, 0.556, 14.511], [7.152, 1.047, 23.088], [5.401, 3.804, 19.903], [7.148, 10.293, 21.501], [0.532, 1.443, 18.466], [5.632, 6.261, 19.296], [8.593, 0.758, 19.024], [5.4, 7.454, 23.519], [7.3, 5.114, 19.383], [3.652, 1.045, 23.086], [7.596, 4.622, 15.772], [7.112, 9.945, 19.393], [3.598, 9.261, 15.449], [1.9, 8.884, 21.984], [8.901, 3.637, 22.003], [8.899, 5.011, 23.472], [1.902, 2.197, 23.523], [9.026, 7.734, 17.747], [5.401, 8.884, 21.983], [-0.063, 10.301, 19.382], [1.902, 2.816, 18.061], [5.22, 2.656, 18.213], [5.712, 7.093, 17.385], [3.647, 5.442, 19.394], [3.806, 10.299, 19.322], [7.15, 6.304, 23.098], [3.65, 6.304, 23.097], [5.303, 9.048, 19.897], [8.9, 7.453, 23.518], [5.399, 10.258, 23.45], [5.31, 8.328, 15.869], [1.898, 5.011, 23.472], [5.402, 3.636, 22.004], [3.724, 6.741, 17.72], [8.914, 6.41, 19.414], [2.047, 2.785, 16.112], [0.15, 6.303, 23.096], [5.087, 2.376, 16.166], [3.649, 5.044, 21.518], [0.151, 1.047, 23.086], [3.456, 9.612, 17.492], [10.44, 9.172, 17.782], [7.13, 8.607, 17.891], [0.15, 5.045, 21.517], [5.4, 5.012, 23.472], [7.151, 5.046, 21.517], [1.918, 9.408, 19.746], [0.151, 2.522, 21.708], [8.903, 10.256, 23.451], [1.899, 7.453, 23.517], [8.699, 2.952, 15.943], [3.651, 7.767, 21.702], [0.15, 7.767, 21.7], [8.901, 8.883, 21.984], [8.931, 3.857, 19.856], [1.896, 6.481, 19.56], [1.902, 3.636, 22.003], [8.902, 2.196, 23.525], [7.15, 7.767, 21.7], [7.153, 2.522, 21.709], [0.207, 3.998, 17.767], [0.152, 6.601, 17.517], [0.202, 5.333, 19.303], [5.404, 2.196, 23.526], [1.902, 10.258, 23.452], [1.91, 3.969, 19.83], [8.91, 8.943, 19.902], [3.646, 10.292, 21.498], [8.171, 10.418, 13.691], [3.99, 3.039, 13.943], [1.931, 8.265, 15.63], [5.615, 5.629, 15.944], [5.475, 6.977, 14.123], [1.563, 5.301, 15.225], [7.645, 6.111, 17.281], [0.218, 3.64, 15.183], [6.107, 1.412, 13.894], [3.774, 10.22, 12.265], [0.488, 6.955, 14.596], [3.412, 1.728, 18.946], [7.024, 3.689, 17.859], [9.04, 2.575, 18.067], [10.219, 4.296, 10.889], [4.134, 8.589, 13.619], [3.506, 4.525, 15.585], [9.025, 8.326, 15.389], [4.333, 4.218, 12.268], [1.873, 7.967, 17.883]]}, "notes_on_the_results": {"known_limit": "Where our DFT code holds a lanthanide's 4f shell in the core, it uses pslibrary's PAW files with an added f projector. That projector was set by agreement with VASP, so a repeat in VASP isn't wholly independent. "}, "run_times": ["melt and quench of 2 cells with the learned potential PET-MAD, 64 runs (164 atoms): 2,412 to 5,199 s each on 4 vCPUs (AMD EPYC, Intel Xeon).", "r²SCAN relaxation in our DFT code, 128 runs (164 atoms): 117 to 1,041 s each on 16 vCPUs (AMD EPYC, Intel Xeon).", "HSE06 single point in our DFT code, 4 runs (164 atoms): 493 to 879 s each on 16 vCPUs (AMD EPYC, Intel Xeon)."]}